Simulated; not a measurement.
{"material": "amorphous Nb₀.₉Er₀.₁O₁.₇₅N₀.₄₄ on 4H-SiC", "family": "amorphous insulators on GaN and silicon carbide", "design": {"channel": "4H-SiC", "host": "Nb", "guest": "Er", "share": 0.1, "nitrogen": 0.2}, "what": "one periodic stack of amorphous Nb₀.₉Er₀.₁O₁.₇₅N₀.₄₄ and 4H-SiC(0001), with two interfaces", "formula": "Er3Nb27C120H24N16O60Si120", "method": "Quenched from the melt with the learned potential PET-MAD, and partly relaxed in r²SCAN (our DFT code) with the channel's inner planes held. The barriers use this stack's line-up, HSE06 edges for the channel, and dielectric-dependent PBE0 edges for the vibrating glass. The channel is two mirrored halves, whose backs are capped with hydrogen and face each other across a gap.", "check_against_measurements": {"summary": "Barriers for holes were compared with 18 photoemission values from three groups, mostly of simple oxides on GaN. A change of insulator within one group's values was 0.63 eV off, against 1.03 eV for predicting no change, but among the metal oxides alone it was hardly better than predicting no change. Barriers for electrons failed the same check (1.6 eV off, no better than no change), and oxynitrides, the interface's own dipole and the other properties are unchecked.", "properties": {"barrier for holes": {"bar": "missed, with an error in a change of 0.63 eV, where 0.5 was allowed and predicting no change gives 1.03", "least_change_taken_as_resolved": "0.65 eV"}}, "failed": {"barrier for electrons": "an error in a change of 1.63 eV, against a bar of 0.50 and 1.60 for predicting no change"}}, "known_limit": "Against 12 measured cases on GaN and SiC, ten of this method's conduction edges were within about 0.8 eV, as often high as low. MgO's was about 3 eV too low, and that of an oxide of Al and Ti 1.5 eV too high. So a change in the barrier for electrons between insulators was no better than predicting none. Where our DFT code holds a lanthanide's 4f shell in the core, it uses pslibrary's PAW files with an added f projector. That projector was set by agreement with VASP, so a repeat in VASP isn't wholly independent.", "caveats": ["The learned potential treated Er as Y. DFT has Er with its 4f shell in the core, so the edges leave out any 4f levels.", "By our own rule, a cell is partly crystallised if its cations' strongest Bragg peak is over half a perfect crystal's. Glassy ones have 0.15 to 0.4 of it, and some lie between.", "The hybrid's gaps of these glasses can miss those of real films by about 2 eV either way. Silica's is 9.9 eV against a measured 8.9 (Afanas'ev and Stesmans, 2000), and MgO's barriers on GaN are 2.3 eV for holes and 0.1 for electrons, against a measured 1.2 and 2.8 (Supardan and colleagues, 2019)."], "quench_ps": 13.8, "partly_crystallised": false, "strongest_bragg_peak_of_the_cations": 0.314, "barriers_ev": {"electrons": -0.856, "holes": 1.535}, "r2scan_gap_at_one_k_point_ev": 1.022, "largest_force_left_ev_angstrom": 0.285, "structure_from_learned_potential": {"lattice_angstrom": [[9.228, 5.328, 0.0], [-9.228, 5.328, 0.0], [0.0, 0.0, 45.705]], "sites_fractional": [["Si", 0.9993, 0.5019, 0.5996], ["Si", 0.1627, 0.8333, 0.6003], ["Si", 0.0009, 0.0049, 0.5995], ["Si", 0.1648, 0.3344, 0.6005], ["Si", 0.3348, 0.6719, 0.598], ["Si", 0.3302, 0.1691, 0.6011], ["Si", 0.4985, 0.5014, 0.5993], ["Si", 0.6681, 0.8424, 0.6011], ["Si", 0.5003, 0.0039, 0.6012], ["Si", 0.6651, 0.3364, 0.599], ["Si", 0.8337, 0.6696, 0.5996], ["Si", 0.8284, 0.1689, 0.6007], ["C", 0.1657, 0.6688, 0.5856], ["C", 0.3311, 0.0008, 0.5878], ["C", 0.1669, 0.1708, 0.5857], ["C", 0.3325, 0.5021, 0.586], ["C", 0.5008, 0.8381, 0.5861], ["C", 0.4982, 0.3347, 0.5858], ["C", 0.6664, 0.6709, 0.5871], ["C", 0.8333, 0.0051, 0.5859], ["C", 0.664, 0.1696, 0.5859], ["C", 0.8335, 0.5028, 0.5859], ["C", 0.9988, 0.835, 0.5858], ["C", 0.9982, 0.3346, 0.5869], ["Si", 0.1663, 0.6671, 0.5444], ["Si", 0.3329, 0.0001, 0.5455], ["Si", 0.1668, 0.1677, 0.5448], ["Si", 0.3331, 0.4998, 0.5445], ["Si", 0.5006, 0.8346, 0.5448], ["Si", 0.4993, 0.3331, 0.5446], ["Si", 0.6668, 0.6678, 0.5451], ["Si", 0.8332, 0.0011, 0.5449], ["Si", 0.666, 0.1669, 0.5448], ["Si", 0.8335, 0.5004, 0.5445], ["Si", 0.9998, 0.8335, 0.5446], ["Si", 0.9995, 0.333, 0.545], ["C", 0.1667, 0.5, 0.5308], ["C", 0.3333, 0.8333, 0.5308], ["C", 0.1667, 1.0, 0.5308], ["C", 0.3333, 0.3333, 0.5308], ["C", 0.5, 0.6667, 0.5308], ["C", 0.5, 0.1667, 0.5308], ["C", 0.6667, 0.5, 0.5308], ["C", 0.8333, 0.8333, 0.5308], ["C", 0.6667, 1.0, 0.5308], ["C", 0.8333, 0.3333, 0.5308], ["C", 0.0, 0.6667, 0.5308], ["C", 0.0, 0.1667, 0.5308], ["Si", 0.1667, 0.5, 0.4894], ["Si", 0.3333, 0.8333, 0.4894], ["Si", 0.1667, 1.0, 0.4894], ["Si", 0.3333, 0.3333, 0.4894], ["Si", 0.5, 0.6667, 0.4894], ["Si", 0.5, 0.1667, 0.4894], ["Si", 0.6667, 0.5, 0.4894], ["Si", 0.8333, 0.8333, 0.4894], ["Si", 0.6667, 1.0, 0.4894], ["Si", 0.8333, 0.3333, 0.4894], ["Si", 0.0, 0.6667, 0.4894], ["Si", 0.0, 0.1667, 0.4894], ["C", 0.1667, 0.6667, 0.4756], ["C", 0.3333, 0.0, 0.4756], ["C", 0.1667, 0.1667, 0.4756], ["C", 0.3333, 0.5, 0.4756], ["C", 0.5, 0.8333, 0.4756], ["C", 0.5, 0.3333, 0.4756], ["C", 0.6667, 0.6667, 0.4756], ["C", 0.8333, 0.0, 0.4756], ["C", 0.6667, 0.1667, 0.4756], ["C", 0.8333, 0.5, 0.4756], ["C", 0.0, 0.8333, 0.4756], ["C", 0.0, 0.3333, 0.4756], ["Si", 0.1667, 0.6667, 0.4343], ["Si", 0.3333, 0.0, 0.4343], ["Si", 0.1667, 0.1667, 0.4343], ["Si", 0.3333, 0.5, 0.4343], ["Si", 0.5, 0.8333, 0.4343], ["Si", 0.5, 0.3333, 0.4343], ["Si", 0.6667, 0.6667, 0.4343], ["Si", 0.8333, 0.0, 0.4343], ["Si", 0.6667, 0.1667, 0.4343], ["Si", 0.8333, 0.5, 0.4343], ["Si", 0.0, 0.8333, 0.4343], ["Si", 0.0, 0.3333, 0.4343], ["C", 1.0, 0.5, 0.4207], ["C", 0.1667, 0.8333, 0.4207], ["C", 0.0, 0.0, 0.4207], ["C", 0.1667, 0.3333, 0.4207], ["C", 0.3333, 0.6667, 0.4207], ["C", 0.3333, 0.1667, 0.4207], ["C", 0.5, 0.5, 0.4207], ["C", 0.6667, 0.8333, 0.4207], ["C", 0.5, 1.0, 0.4207], ["C", 0.6667, 0.3333, 0.4207], ["C", 0.8333, 0.6667, 0.4207], ["C", 0.8333, 0.1667, 0.4207], ["Si", 1.0, 0.5, 0.3792], ["Si", 0.1667, 0.8333, 0.3792], ["Si", 0.0, 0.0, 0.3792], ["Si", 0.1667, 0.3333, 0.3792], ["Si", 0.3333, 0.6667, 0.3792], ["Si", 0.3333, 0.1667, 0.3792], ["Si", 0.5, 0.5, 0.3792], ["Si", 0.6667, 0.8333, 0.3792], ["Si", 0.5, 1.0, 0.3792], ["Si", 0.6667, 0.3333, 0.3792], ["Si", 0.8333, 0.6667, 0.3792], ["Si", 0.8333, 0.1667, 0.3792], ["C", 0.1667, 0.6667, 0.3654], ["C", 0.3333, 0.0, 0.3654], ["C", 0.1667, 0.1667, 0.3654], ["C", 0.3333, 0.5, 0.3654], ["C", 0.5, 0.8333, 0.3654], ["C", 0.5, 0.3333, 0.3654], ["C", 0.6667, 0.6667, 0.3654], ["C", 0.8333, 0.0, 0.3654], ["C", 0.6667, 0.1667, 0.3654], ["C", 0.8333, 0.5, 0.3654], ["C", 0.0, 0.8333, 0.3654], ["C", 0.0, 0.3333, 0.3654], ["H", 0.1667, 0.6667, 0.342], ["H", 0.3333, 0.0, 0.342], ["H", 0.1667, 0.1667, 0.342], ["H", 0.3333, 0.5, 0.342], ["H", 0.5, 0.8333, 0.342], ["H", 0.5, 0.3333, 0.342], ["H", 0.6667, 0.6667, 0.342], ["H", 0.8333, 0.0, 0.342], ["H", 0.6667, 0.1667, 0.342], ["H", 0.8333, 0.5, 0.342], ["H", 0.0, 0.8333, 0.342], ["H", 0.0, 0.3333, 0.342], ["Si", 0.0027, 0.5047, 0.0001], ["Si", 0.1641, 0.8317, 0.0017], ["Si", 0.0028, 0.0061, 0.0012], ["Si", 0.1717, 0.3341, 0.9991], ["Si", 0.3344, 0.6685, 0.0017], ["Si", 0.3352, 0.1645, 0.9984], ["Si", 0.4991, 0.5059, 0.9986], ["Si", 0.6751, 0.8417, 0.9994], ["Si", 0.5009, 0.0033, 0.0005], ["Si", 0.6723, 0.3382, 0.0021], ["Si", 0.8354, 0.669, 0.9994], ["Si", 0.8346, 0.1697, 0.0021], ["C", 0.1678, 0.668, 0.0149], ["C", 0.3333, 0.9997, 0.0138], ["C", 0.1717, 0.1695, 0.0137], ["C", 0.3335, 0.5007, 0.0142], ["C", 0.5047, 0.8372, 0.013], ["C", 0.501, 0.3366, 0.0122], ["C", 0.6679, 0.6704, 0.0129], ["C", 0.8364, 0.0046, 0.0149], ["C", 0.6672, 0.1682, 0.0149], ["C", 0.8376, 0.5051, 0.0148], ["C", 0.9997, 0.837, 0.014], ["C", 0.0043, 0.3368, 0.013], ["Si", 0.1665, 0.6665, 0.0556], ["Si", 0.3333, 0.0002, 0.0551], ["Si", 0.1679, 0.1674, 0.0549], ["Si", 0.3332, 0.4996, 0.0551], ["Si", 0.5012, 0.8341, 0.0548], ["Si", 0.4997, 0.3341, 0.0544], ["Si", 0.6667, 0.6672, 0.0545], ["Si", 0.8336, 0.0003, 0.0556], ["Si", 0.6665, 0.1667, 0.0557], ["Si", 0.8343, 0.5013, 0.0554], ["Si", 0.9996, 0.8339, 0.0551], ["Si", 0.0013, 0.3342, 0.0548], ["C", 0.1667, 0.5, 0.0687], ["C", 0.3333, 0.8333, 0.0687], ["C", 0.1667, 1.0, 0.0687], ["C", 0.3333, 0.3333, 0.0687], ["C", 0.5, 0.6667, 0.0687], ["C", 0.5, 0.1667, 0.0687], ["C", 0.6667, 0.5, 0.0687], ["C", 0.8333, 0.8333, 0.0687], ["C", 0.6667, 1.0, 0.0687], ["C", 0.8333, 0.3333, 0.0687], ["C", 0.0, 0.6667, 0.0687], ["C", 0.0, 0.1667, 0.0687], ["Si", 0.1667, 0.5, 0.1102], ["Si", 0.3333, 0.8333, 0.1102], ["Si", 0.1667, 1.0, 0.1102], ["Si", 0.3333, 0.3333, 0.1102], ["Si", 0.5, 0.6667, 0.1102], ["Si", 0.5, 0.1667, 0.1102], ["Si", 0.6667, 0.5, 0.1102], ["Si", 0.8333, 0.8333, 0.1102], ["Si", 0.6667, 1.0, 0.1102], ["Si", 0.8333, 0.3333, 0.1102], ["Si", 0.0, 0.6667, 0.1102], ["Si", 0.0, 0.1667, 0.1102], ["C", 0.1667, 0.6667, 0.124], ["C", 0.3333, 0.0, 0.124], ["C", 0.1667, 0.1667, 0.124], ["C", 0.3333, 0.5, 0.124], ["C", 0.5, 0.8333, 0.124], ["C", 0.5, 0.3333, 0.124], ["C", 0.6667, 0.6667, 0.124], ["C", 0.8333, 0.0, 0.124], ["C", 0.6667, 0.1667, 0.124], ["C", 0.8333, 0.5, 0.124], ["C", 0.0, 0.8333, 0.124], ["C", 0.0, 0.3333, 0.124], ["Si", 0.1667, 0.6667, 0.1653], ["Si", 0.3333, 0.0, 0.1653], ["Si", 0.1667, 0.1667, 0.1653], ["Si", 0.3333, 0.5, 0.1653], ["Si", 0.5, 0.8333, 0.1653], ["Si", 0.5, 0.3333, 0.1653], ["Si", 0.6667, 0.6667, 0.1653], ["Si", 0.8333, 0.0, 0.1653], ["Si", 0.6667, 0.1667, 0.1653], ["Si", 0.8333, 0.5, 0.1653], ["Si", 0.0, 0.8333, 0.1653], ["Si", 0.0, 0.3333, 0.1653], ["C", 1.0, 0.5, 0.1789], ["C", 0.1667, 0.8333, 0.1789], ["C", 0.0, 0.0, 0.1789], ["C", 0.1667, 0.3333, 0.1789], ["C", 0.3333, 0.6667, 0.1789], ["C", 0.3333, 0.1667, 0.1789], ["C", 0.5, 0.5, 0.1789], ["C", 0.6667, 0.8333, 0.1789], ["C", 0.5, 1.0, 0.1789], ["C", 0.6667, 0.3333, 0.1789], ["C", 0.8333, 0.6667, 0.1789], ["C", 0.8333, 0.1667, 0.1789], ["Si", 1.0, 0.5, 0.2204], ["Si", 0.1667, 0.8333, 0.2204], ["Si", 0.0, 0.0, 0.2204], ["Si", 0.1667, 0.3333, 0.2204], ["Si", 0.3333, 0.6667, 0.2204], ["Si", 0.3333, 0.1667, 0.2204], ["Si", 0.5, 0.5, 0.2204], ["Si", 0.6667, 0.8333, 0.2204], ["Si", 0.5, 1.0, 0.2204], ["Si", 0.6667, 0.3333, 0.2204], ["Si", 0.8333, 0.6667, 0.2204], ["Si", 0.8333, 0.1667, 0.2204], ["C", 0.1667, 0.6667, 0.2342], ["C", 0.3333, 0.0, 0.2342], ["C", 0.1667, 0.1667, 0.2342], ["C", 0.3333, 0.5, 0.2342], ["C", 0.5, 0.8333, 0.2342], ["C", 0.5, 0.3333, 0.2342], ["C", 0.6667, 0.6667, 0.2342], ["C", 0.8333, 0.0, 0.2342], ["C", 0.6667, 0.1667, 0.2342], ["C", 0.8333, 0.5, 0.2342], ["C", 0.0, 0.8333, 0.2342], ["C", 0.0, 0.3333, 0.2342], ["H", 0.1667, 0.6667, 0.2576], ["H", 0.3333, 0.0, 0.2576], ["H", 0.1667, 0.1667, 0.2576], ["H", 0.3333, 0.5, 0.2576], ["H", 0.5, 0.8333, 0.2576], ["H", 0.5, 0.3333, 0.2576], ["H", 0.6667, 0.6667, 0.2576], ["H", 0.8333, 0.0, 0.2576], ["H", 0.6667, 0.1667, 0.2576], ["H", 0.8333, 0.5, 0.2576], ["H", 0.0, 0.8333, 0.2576], ["H", 0.0, 0.3333, 0.2576], ["O", 0.0028, 0.0297, 0.9655], ["O", 0.052, 0.0703, 0.9132], ["Nb", 0.3237, 0.5549, 0.9321], ["O", 0.8077, 0.1709, 0.6362], ["N", 0.3246, 0.5133, 0.6869], ["O", 0.5243, 0.1436, 0.8619], ["O", 0.4982, 0.0136, 0.9646], ["O", 0.8348, 0.667, 0.9642], ["Nb", 0.0891, 0.6939, 0.932], ["O", 0.8106, 0.6009, 0.8058], ["O", 0.7935, 0.3476, 0.7927], ["N", 0.7854, 0.8747, 0.9081], ["N", 0.1178, 0.8489, 0.8151], ["Nb", 0.1987, 0.5245, 0.6585], ["O", 0.1851, 0.5948, 0.916], ["O", 0.98, 0.7973, 0.6893], ["O", 0.6005, 0.159, 0.7532], ["O", 0.8538, 0.1782, 0.9144], ["N", 0.2517, 0.425, 0.7583], ["O", 0.6977, 0.3405, 0.9671], ["O", 0.3287, 0.6639, 0.9665], ["O", 0.0189, 0.5327, 0.7556], ["O", 0.4899, 0.5239, 0.963], ["Nb", 0.0073, 0.6774, 0.6646], ["Nb", 0.8693, 0.5656, 0.8766], ["N", 0.6546, 0.6642, 0.6831], ["O", 0.6235, 0.1763, 0.6926], ["N", 0.5705, 0.628, 0.7363], ["O", 0.8679, 0.1803, 0.7428], ["N", 0.4818, 0.6837, 0.9106], ["Nb", 0.8629, 0.0269, 0.9364], ["O", 0.2763, 0.8806, 0.9197], ["O", 0.5457, 0.4376, 0.847], ["Nb", 0.6406, 0.6226, 0.8235], ["O", 0.6824, 0.0214, 0.8027], ["O", 0.666, 0.3568, 0.635], ["O", 0.2412, 0.6537, 0.7985], ["O", 0.0069, 0.0048, 0.6343], ["N", 0.318, 0.1805, 0.6382], ["Er", 0.8502, 0.8921, 0.6656], ["O", 0.1392, 0.8082, 0.6364], ["O", 0.8354, 0.8689, 0.7225], ["O", 0.9121, 0.498, 0.915], ["O", 0.3395, 0.8004, 0.859], ["Nb", 0.2173, 0.5798, 0.7589], ["Nb", 0.8438, 0.5174, 0.7714], ["O", 0.5472, 0.9743, 0.9043], ["Nb", 0.7751, 0.1732, 0.7767], ["O", 0.8248, 0.0637, 0.6863], ["O", 0.4969, 0.3505, 0.6874], ["O", 0.6643, 0.5014, 0.9013], ["O", 0.7959, 0.8343, 0.81], ["O", 0.1881, 0.331, 0.9628], ["Er", 0.9984, 0.0972, 0.7278], ["O", 0.501, 0.4943, 0.6356], ["N", 0.7543, 0.3719, 0.8667], ["N", 0.0, 0.7635, 0.9043], ["O", 0.8192, 0.7076, 0.8607], ["Nb", 0.9359, 0.8862, 0.884], ["O", 0.4072, 0.2555, 0.7426], ["O", 0.5391, 0.8673, 0.6879], ["O", 0.3538, 0.7083, 0.7339], ["O", 0.9175, 0.7242, 0.7566], ["O", 0.7066, 0.8668, 0.9635], ["Nb", 0.7032, 0.1559, 0.8771], ["O", 0.6704, 0.9658, 0.859], ["Nb", 0.4901, 0.685, 0.7019], ["O", 0.3303, 0.6716, 0.6344], ["O", 0.0333, 0.6012, 0.8522], ["Nb", 0.7641, 0.6724, 0.7183], ["Nb", 0.8113, 0.3192, 0.9375], ["O", 0.8309, 0.1689, 0.9659], ["Nb", 0.5536, 0.3266, 0.877], ["N", 0.6418, 0.2342, 0.9154], ["Er", 0.6742, 0.6547, 0.9333], ["Nb", 0.293, 0.2897, 0.6651], ["Nb", 0.4411, 0.4479, 0.7568], ["Nb", 0.5027, 0.8047, 0.8763], ["O", 0.0089, 0.5116, 0.6359], ["N", 0.6965, 0.4572, 0.7423], ["O", 0.8343, 0.6623, 0.6365], ["Nb", 0.4366, 0.0537, 0.9283], ["O", 0.8051, 0.5317, 0.6875], ["O", 0.1633, 0.1729, 0.6935], ["O", 0.1416, 0.8069, 0.9666], ["O", 0.5156, 0.0112, 0.6367], ["O", 0.1125, 0.6113, 0.6858], ["Nb", 0.2329, 0.2043, 0.9327], ["Nb", 0.188, 0.7355, 0.8295], ["O", 0.676, 0.8633, 0.6364], ["O", 0.9808, 0.0114, 0.8518], ["Nb", 0.6432, 0.482, 0.6616], ["O", 0.9473, 0.1981, 0.7987], ["N", 0.5105, 0.5254, 0.7945], ["Nb", 0.6655, 0.0587, 0.6671], ["N", 0.1722, 0.3516, 0.6389], ["N", 0.8785, 0.2175, 0.8555], ["O", 0.0406, 0.016, 0.7709], ["O", 0.3044, 0.3824, 0.9131], ["Nb", 0.9635, 0.8482, 0.7908], ["O", 0.544, 0.6939, 0.8489], ["Nb", 0.855, 0.0737, 0.8304], ["O", 0.3692, 0.181, 0.9058], ["O", 0.9994, 0.5067, 0.9642], ["N", 0.3316, 0.148, 0.9607], ["Nb", 0.5722, 0.2625, 0.7252]]}, "structure_after_r2scan": {"lattice_angstrom": [[9.228, 5.328, 0.0], [-9.228, 5.328, 0.0], [0.0, 0.0, 45.705]], "sites_fractional": [["Si", 1.0, 0.499, 0.599], ["Si", 0.1625, 0.8297, 0.5995], ["Si", 0.9991, 0.0009, 0.5993], ["Si", 0.1641, 0.3308, 0.6002], ["Si", 0.3339, 0.6678, 0.5974], ["Si", 0.3296, 0.1662, 0.6005], ["Si", 0.4991, 0.4985, 0.5991], ["Si", 0.6679, 0.839, 0.6008], ["Si", 0.4988, 0.9996, 0.6002], ["Si", 0.6652, 0.3337, 0.5984], ["Si", 0.8339, 0.6668, 0.5994], ["Si", 0.8278, 0.1653, 0.6], ["C", 0.166, 0.6659, 0.5851], ["C", 0.3308, 0.9984, 0.5873], ["C", 0.1654, 0.1671, 0.5856], ["C", 0.3326, 0.4988, 0.5859], ["C", 0.5004, 0.8344, 0.5859], ["C", 0.4981, 0.3322, 0.5856], ["C", 0.6666, 0.6686, 0.5872], ["C", 0.8324, 0.0019, 0.5857], ["C", 0.6635, 0.1669, 0.5856], ["C", 0.8338, 0.5005, 0.5858], ["C", 0.9985, 0.8325, 0.5856], ["C", 0.9974, 0.3313, 0.5866], ["Si", 0.1663, 0.6666, 0.5442], ["Si", 0.3328, 0.9997, 0.5452], ["Si", 0.1665, 0.167, 0.5447], ["Si", 0.3331, 0.4992, 0.5445], ["Si", 0.5006, 0.8339, 0.5446], ["Si", 0.4992, 0.3326, 0.5445], ["Si", 0.6669, 0.6675, 0.545], ["Si", 0.8331, 0.0005, 0.5447], ["Si", 0.6659, 0.1665, 0.5446], ["Si", 0.8337, 0.5002, 0.5445], ["Si", 0.9996, 0.833, 0.5445], ["Si", 0.9994, 0.3323, 0.5449], ["C", 0.1667, 0.5, 0.5308], ["C", 0.3333, 0.8333, 0.5308], ["C", 0.1667, 1.0, 0.5308], ["C", 0.3333, 0.3333, 0.5308], ["C", 0.5, 0.6667, 0.5308], ["C", 0.5, 0.1667, 0.5308], ["C", 0.6667, 0.5, 0.5308], ["C", 0.8333, 0.8333, 0.5308], ["C", 0.6667, 1.0, 0.5308], ["C", 0.8333, 0.3333, 0.5308], ["C", 0.0, 0.6667, 0.5308], ["C", 0.0, 0.1667, 0.5308], ["Si", 0.1667, 0.5, 0.4894], ["Si", 0.3333, 0.8333, 0.4894], ["Si", 0.1667, 1.0, 0.4894], ["Si", 0.3333, 0.3333, 0.4894], ["Si", 0.5, 0.6667, 0.4894], ["Si", 0.5, 0.1667, 0.4894], ["Si", 0.6667, 0.5, 0.4894], ["Si", 0.8333, 0.8333, 0.4894], ["Si", 0.6667, 1.0, 0.4894], ["Si", 0.8333, 0.3333, 0.4894], ["Si", 0.0, 0.6667, 0.4894], ["Si", 0.0, 0.1667, 0.4894], ["C", 0.1667, 0.6667, 0.4756], ["C", 0.3333, 0.0, 0.4756], ["C", 0.1667, 0.1667, 0.4756], ["C", 0.3333, 0.5, 0.4756], ["C", 0.5, 0.8333, 0.4756], ["C", 0.5, 0.3333, 0.4756], ["C", 0.6667, 0.6667, 0.4756], ["C", 0.8333, 0.0, 0.4756], ["C", 0.6667, 0.1667, 0.4756], ["C", 0.8333, 0.5, 0.4756], ["C", 0.0, 0.8333, 0.4756], ["C", 0.0, 0.3333, 0.4756], ["Si", 0.1667, 0.6667, 0.4343], ["Si", 0.3333, 0.0, 0.4343], ["Si", 0.1667, 0.1667, 0.4343], ["Si", 0.3333, 0.5, 0.4343], ["Si", 0.5, 0.8333, 0.4343], ["Si", 0.5, 0.3333, 0.4343], ["Si", 0.6667, 0.6667, 0.4343], ["Si", 0.8333, 0.0, 0.4343], ["Si", 0.6667, 0.1667, 0.4343], ["Si", 0.8333, 0.5, 0.4343], ["Si", 0.0, 0.8333, 0.4343], ["Si", 0.0, 0.3333, 0.4343], ["C", 1.0, 0.5, 0.4207], ["C", 0.1667, 0.8333, 0.4207], ["C", 0.0, 0.0, 0.4207], ["C", 0.1667, 0.3333, 0.4207], ["C", 0.3333, 0.6667, 0.4207], ["C", 0.3333, 0.1667, 0.4207], ["C", 0.5, 0.5, 0.4207], ["C", 0.6667, 0.8333, 0.4207], ["C", 0.5, 1.0, 0.4207], ["C", 0.6667, 0.3333, 0.4207], ["C", 0.8333, 0.6667, 0.4207], ["C", 0.8333, 0.1667, 0.4207], ["Si", 1.0, 0.5, 0.3792], ["Si", 0.1667, 0.8333, 0.3792], ["Si", 0.0, 0.0, 0.3792], ["Si", 0.1667, 0.3333, 0.3792], ["Si", 0.3333, 0.6667, 0.3792], ["Si", 0.3333, 0.1667, 0.3792], ["Si", 0.5, 0.5, 0.3792], ["Si", 0.6667, 0.8333, 0.3792], ["Si", 0.5, 1.0, 0.3792], ["Si", 0.6667, 0.3333, 0.3792], ["Si", 0.8333, 0.6667, 0.3792], ["Si", 0.8333, 0.1667, 0.3792], ["C", 0.1667, 0.6667, 0.3654], ["C", 0.3333, 0.0, 0.3654], ["C", 0.1667, 0.1667, 0.3654], ["C", 0.3333, 0.5, 0.3654], ["C", 0.5, 0.8333, 0.3654], ["C", 0.5, 0.3333, 0.3654], ["C", 0.6667, 0.6667, 0.3654], ["C", 0.8333, 0.0, 0.3654], ["C", 0.6667, 0.1667, 0.3654], ["C", 0.8333, 0.5, 0.3654], ["C", 0.0, 0.8333, 0.3654], ["C", 0.0, 0.3333, 0.3654], ["H", 0.1667, 0.6667, 0.342], ["H", 0.3333, 0.0, 0.342], ["H", 0.1667, 0.1667, 0.342], ["H", 0.3333, 0.5, 0.342], ["H", 0.5, 0.8333, 0.342], ["H", 0.5, 0.3333, 0.342], ["H", 0.6667, 0.6667, 0.342], ["H", 0.8333, 0.0, 0.342], ["H", 0.6667, 0.1667, 0.342], ["H", 0.8333, 0.5, 0.342], ["H", 0.0, 0.8333, 0.342], ["H", 0.0, 0.3333, 0.342], ["Si", 0.0016, 0.5007, 0.0004], ["Si", 0.1625, 0.8273, 0.0004], ["Si", 0.0031, 0.0039, 0.001], ["Si", 0.1692, 0.3313, 0.9998], ["Si", 0.3326, 0.6647, 0.0006], ["Si", 0.3342, 0.1631, 0.9999], ["Si", 0.4986, 0.5027, 0.999], ["Si", 0.6732, 0.8365, 0.9992], ["Si", 0.4987, 0.9994, 0.9997], ["Si", 0.6714, 0.3352, 0.0014], ["Si", 0.8331, 0.6653, 0.9991], ["Si", 0.8333, 0.1654, 0.0017], ["C", 0.1675, 0.6654, 0.0145], ["C", 0.3317, 0.9959, 0.0134], ["C", 0.1697, 0.1673, 0.0142], ["C", 0.3327, 0.4985, 0.0139], ["C", 0.503, 0.8338, 0.0123], ["C", 0.5016, 0.3347, 0.0123], ["C", 0.6668, 0.6673, 0.013], ["C", 0.8354, 0.0008, 0.0144], ["C", 0.6657, 0.165, 0.0141], ["C", 0.8361, 0.5017, 0.0144], ["C", 0.9992, 0.8343, 0.0132], ["C", 0.002, 0.3328, 0.0132], ["Si", 0.1666, 0.6662, 0.0553], ["Si", 0.3328, 0.999, 0.0549], ["Si", 0.1673, 0.1668, 0.0553], ["Si", 0.333, 0.4994, 0.0551], ["Si", 0.5008, 0.8334, 0.0545], ["Si", 0.5002, 0.3339, 0.0546], ["Si", 0.6665, 0.6667, 0.0546], ["Si", 0.8335, 0.9997, 0.0554], ["Si", 0.6661, 0.166, 0.0553], ["Si", 0.834, 0.5007, 0.0553], ["Si", 0.9996, 0.8335, 0.0548], ["Si", 0.0008, 0.3335, 0.055], ["C", 0.1667, 0.5, 0.0687], ["C", 0.3333, 0.8333, 0.0687], ["C", 0.1667, 1.0, 0.0687], ["C", 0.3333, 0.3333, 0.0687], ["C", 0.5, 0.6667, 0.0687], ["C", 0.5, 0.1667, 0.0687], ["C", 0.6667, 0.5, 0.0687], ["C", 0.8333, 0.8333, 0.0687], ["C", 0.6667, 1.0, 0.0687], ["C", 0.8333, 0.3333, 0.0687], ["C", 0.0, 0.6667, 0.0687], ["C", 0.0, 0.1667, 0.0687], ["Si", 0.1667, 0.5, 0.1102], ["Si", 0.3333, 0.8333, 0.1102], ["Si", 0.1667, 1.0, 0.1102], ["Si", 0.3333, 0.3333, 0.1102], ["Si", 0.5, 0.6667, 0.1102], ["Si", 0.5, 0.1667, 0.1102], ["Si", 0.6667, 0.5, 0.1102], ["Si", 0.8333, 0.8333, 0.1102], ["Si", 0.6667, 1.0, 0.1102], ["Si", 0.8333, 0.3333, 0.1102], ["Si", 0.0, 0.6667, 0.1102], ["Si", 0.0, 0.1667, 0.1102], ["C", 0.1667, 0.6667, 0.124], ["C", 0.3333, 0.0, 0.124], ["C", 0.1667, 0.1667, 0.124], ["C", 0.3333, 0.5, 0.124], ["C", 0.5, 0.8333, 0.124], ["C", 0.5, 0.3333, 0.124], ["C", 0.6667, 0.6667, 0.124], ["C", 0.8333, 0.0, 0.124], ["C", 0.6667, 0.1667, 0.124], ["C", 0.8333, 0.5, 0.124], ["C", 0.0, 0.8333, 0.124], ["C", 0.0, 0.3333, 0.124], ["Si", 0.1667, 0.6667, 0.1653], ["Si", 0.3333, 0.0, 0.1653], ["Si", 0.1667, 0.1667, 0.1653], ["Si", 0.3333, 0.5, 0.1653], ["Si", 0.5, 0.8333, 0.1653], ["Si", 0.5, 0.3333, 0.1653], ["Si", 0.6667, 0.6667, 0.1653], ["Si", 0.8333, 0.0, 0.1653], ["Si", 0.6667, 0.1667, 0.1653], ["Si", 0.8333, 0.5, 0.1653], ["Si", 0.0, 0.8333, 0.1653], ["Si", 0.0, 0.3333, 0.1653], ["C", 1.0, 0.5, 0.1789], ["C", 0.1667, 0.8333, 0.1789], ["C", 0.0, 0.0, 0.1789], ["C", 0.1667, 0.3333, 0.1789], ["C", 0.3333, 0.6667, 0.1789], ["C", 0.3333, 0.1667, 0.1789], ["C", 0.5, 0.5, 0.1789], ["C", 0.6667, 0.8333, 0.1789], ["C", 0.5, 1.0, 0.1789], ["C", 0.6667, 0.3333, 0.1789], ["C", 0.8333, 0.6667, 0.1789], ["C", 0.8333, 0.1667, 0.1789], ["Si", 1.0, 0.5, 0.2204], ["Si", 0.1667, 0.8333, 0.2204], ["Si", 0.0, 0.0, 0.2204], ["Si", 0.1667, 0.3333, 0.2204], ["Si", 0.3333, 0.6667, 0.2204], ["Si", 0.3333, 0.1667, 0.2204], ["Si", 0.5, 0.5, 0.2204], ["Si", 0.6667, 0.8333, 0.2204], ["Si", 0.5, 1.0, 0.2204], ["Si", 0.6667, 0.3333, 0.2204], ["Si", 0.8333, 0.6667, 0.2204], ["Si", 0.8333, 0.1667, 0.2204], ["C", 0.1667, 0.6667, 0.2342], ["C", 0.3333, 0.0, 0.2342], ["C", 0.1667, 0.1667, 0.2342], ["C", 0.3333, 0.5, 0.2342], ["C", 0.5, 0.8333, 0.2342], ["C", 0.5, 0.3333, 0.2342], ["C", 0.6667, 0.6667, 0.2342], ["C", 0.8333, 0.0, 0.2342], ["C", 0.6667, 0.1667, 0.2342], ["C", 0.8333, 0.5, 0.2342], ["C", 0.0, 0.8333, 0.2342], ["C", 0.0, 0.3333, 0.2342], ["H", 0.1667, 0.6667, 0.2576], ["H", 0.3333, 0.0, 0.2576], ["H", 0.1667, 0.1667, 0.2576], ["H", 0.3333, 0.5, 0.2576], ["H", 0.5, 0.8333, 0.2576], ["H", 0.5, 0.3333, 0.2576], ["H", 0.6667, 0.6667, 0.2576], ["H", 0.8333, 0.0, 0.2576], ["H", 0.6667, 0.1667, 0.2576], ["H", 0.8333, 0.5, 0.2576], ["H", 0.0, 0.8333, 0.2576], ["H", 0.0, 0.3333, 0.2576], ["O", 0.0087, 0.0292, 0.9645], ["O", 0.0487, 0.0375, 0.9118], ["Nb", 0.3273, 0.532, 0.9331], ["O", 0.8033, 0.1601, 0.6356], ["N", 0.3278, 0.5012, 0.6859], ["O", 0.5288, 0.114, 0.8619], ["O", 0.495, 0.0042, 0.9635], ["O", 0.8267, 0.658, 0.9639], ["Nb", 0.0955, 0.6684, 0.9324], ["O", 0.8098, 0.5605, 0.8051], ["O", 0.7985, 0.3075, 0.7903], ["N", 0.7824, 0.8443, 0.9071], ["N", 0.1185, 0.8019, 0.8128], ["Nb", 0.1994, 0.5186, 0.6584], ["O", 0.1844, 0.5618, 0.9158], ["O", 0.006, 0.8105, 0.6861], ["O", 0.5973, 0.1173, 0.7518], ["O", 0.8515, 0.1481, 0.9128], ["N", 0.2494, 0.3875, 0.7564], ["O", 0.694, 0.3352, 0.9659], ["O", 0.3241, 0.6544, 0.9651], ["O", 0.0236, 0.5011, 0.7539], ["O", 0.4897, 0.5169, 0.9631], ["Nb", 0.0113, 0.6741, 0.664], ["Nb", 0.8661, 0.5324, 0.877], ["N", 0.6537, 0.6531, 0.6839], ["O", 0.6195, 0.1538, 0.6908], ["N", 0.5673, 0.5916, 0.7368], ["O", 0.8621, 0.1303, 0.7412], ["N", 0.4819, 0.6554, 0.9095], ["Nb", 0.8541, 0.9972, 0.9351], ["O", 0.2776, 0.8435, 0.9185], ["O", 0.5417, 0.399, 0.8487], ["Nb", 0.6398, 0.5772, 0.8243], ["O", 0.6796, 0.9766, 0.8008], ["O", 0.6667, 0.3515, 0.6345], ["O", 0.2399, 0.6049, 0.7998], ["O", 0.9985, 0.9973, 0.634], ["N", 0.3149, 0.1763, 0.6375], ["Er", 0.8518, 0.8756, 0.6657], ["O", 0.141, 0.8024, 0.6352], ["O", 0.8427, 0.8455, 0.7219], ["O", 0.9182, 0.4679, 0.9145], ["O", 0.3442, 0.7687, 0.8579], ["Nb", 0.2194, 0.5463, 0.7599], ["Nb", 0.8465, 0.4798, 0.7705], ["O", 0.5529, 0.947, 0.9033], ["Nb", 0.7702, 0.1281, 0.7748], ["O", 0.8167, 0.0383, 0.6845], ["O", 0.4982, 0.3395, 0.6869], ["O", 0.6663, 0.4707, 0.9018], ["O", 0.7932, 0.7932, 0.8096], ["O", 0.1804, 0.3242, 0.9631], ["Er", 0.0112, 0.0651, 0.7299], ["O", 0.5051, 0.4906, 0.6354], ["N", 0.7576, 0.3409, 0.8661], ["N", 0.0011, 0.7328, 0.9043], ["O", 0.8197, 0.6751, 0.8609], ["Nb", 0.9414, 0.859, 0.8847], ["O", 0.4032, 0.2229, 0.7417], ["O", 0.5265, 0.8408, 0.6867], ["O", 0.3606, 0.6842, 0.7369], ["O", 0.9104, 0.6869, 0.7561], ["O", 0.7045, 0.8556, 0.9629], ["Nb", 0.7165, 0.1337, 0.8762], ["O", 0.6707, 0.9383, 0.8573], ["Nb", 0.4865, 0.6663, 0.7028], ["O", 0.3274, 0.6637, 0.6338], ["O", 0.0308, 0.5655, 0.8527], ["Nb", 0.7561, 0.6457, 0.7194], ["Nb", 0.8062, 0.3004, 0.9386], ["O", 0.83, 0.1595, 0.9654], ["Nb", 0.5462, 0.2866, 0.8796], ["N", 0.6461, 0.2108, 0.9143], ["Er", 0.6699, 0.625, 0.9322], ["Nb", 0.2878, 0.2787, 0.6656], ["Nb", 0.4379, 0.4102, 0.7565], ["Nb", 0.5074, 0.771, 0.8744], ["O", 0.0122, 0.5061, 0.6352], ["N", 0.7028, 0.4173, 0.7404], ["O", 0.8344, 0.659, 0.6364], ["Nb", 0.4435, 0.0177, 0.9242], ["O", 0.8105, 0.5312, 0.6872], ["O", 0.1572, 0.1579, 0.6934], ["O", 0.1387, 0.7972, 0.9652], ["O", 0.5108, 0.9994, 0.6357], ["O", 0.1152, 0.6045, 0.6852], ["Nb", 0.2142, 0.1828, 0.9367], ["Nb", 0.1866, 0.6923, 0.8301], ["O", 0.6769, 0.8589, 0.6365], ["O", 0.9783, 0.9706, 0.8501], ["Nb", 0.6411, 0.472, 0.6615], ["O", 0.9434, 0.1524, 0.7967], ["N", 0.515, 0.4837, 0.7945], ["Nb", 0.6624, 0.0337, 0.6647], ["N", 0.1709, 0.3447, 0.6385], ["N", 0.8826, 0.1856, 0.8527], ["O", 0.0423, 0.9741, 0.7712], ["O", 0.3103, 0.3569, 0.915], ["Nb", 0.9612, 0.8062, 0.7912], ["O", 0.5437, 0.6604, 0.8476], ["Nb", 0.8528, 0.0327, 0.8291], ["O", 0.3751, 0.1453, 0.9058], ["O", 0.9989, 0.4971, 0.9644], ["N", 0.3225, 0.1491, 0.9625], ["Nb", 0.5697, 0.2258, 0.7247]]}, "definitions": "The barrier for holes is the channel's valence edge less the insulator's, and that for electrons is the insulator's conduction edge less the channel's. By our own rule, the glass's valence edge passes over one filled level for every 20 anions, which in oxides usually puts it 0.2 to 0.7 eV under the highest, and with nitrogen can put it further. Its conduction edge passes over up to as many empty levels that are spread over fewer than ten atoms.", "run_times": ["r²SCAN and HSE06 on the channel's crystal in our DFT code (8 atoms): 8 s on 16 vCPUs (Intel Xeon).", "melt, quench and vibrations of the glass with PET-MAD, 6 runs (102 atoms): 1,256 to 2,113 s each on 4 vCPUs (AMD EPYC).", "r²SCAN relaxation of the glass in our DFT code, 6 runs (102 atoms): 345 to 819 s each on 16 vCPUs (Intel Xeon).", "levels of the glass in our DFT code, once with HSE06 and twice with dielectric-dependent PBE0, 6 runs (102 atoms): 449 to 739 s each on 16 vCPUs (Intel Xeon).", "melt and quench of the insulator on the channel with PET-MAD, 10 runs (274 atoms): 526 to 1,353 s each on 16 vCPUs (AMD EPYC, Intel Xeon).", "r²SCAN relaxation of the stack in our DFT code, 10 runs (370 atoms): 293 to 1,108 s each on 16 vCPUs (Intel Xeon)."]}